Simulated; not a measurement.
{"formula": "Sc2AuAl", "space_group": "P4/mmm", "property": "optical response and colour of a metal", "method": {"name": "r²SCAN", "program": "dft", "known_error": "In our tests on 21 metals, its reflectance near 633 nm missed the measured one by 4 percentage points in the median, but by 19 to 28 in copper, TiN and AuAl₂, and in an earlier test by 38 in VN."}, "notes": ["The spectrum is that of independent particles, without local fields or spin–orbit coupling. The free electrons' damping isn't calculated, but taken as 0.1 eV. The transitions between bands are smeared by 0.1 eV, and their lifetimes, which would smooth peaks and dips, are left out.", "A reflectance is a flat surface's at normal incidence, and the colour is that of its mirror reflection in daylight. They and ε are means over polarisations. The film is free-standing and has that mean ε, and the sunlight is AM1.5G. The sphere is far smaller than the wavelength, and a value for a range is a mean over photon energy.", "r²SCAN puts the filled d bands of Au too high, so any transitions from them begin too low, in a true metal by some tenths of an eV.", "The lowest plasmon is taken as the first energy at which ε₁ rises through zero with an ε₂ under 2, or under 5 if that zero is sharp. The strongest peak of energy loss can lie far higher. Over 8 eV ε₁ often grazes zero, so the plasmon can be many eV wide, and another zero could have counted. Its energy hasn't been tested against measurement."], "structure": {"cell": {"a": 3.32, "c": 7.084}, "sites": [["Sc", "2g", 0, 0, 0.2432], ["Au", "1c", 0.5, 0.5, 0], ["Al", "1d", 0.5, 0.5, 0.5]], "relaxed_in": "r²SCAN", "starting_structure": "a calculated one from the Alexandria database"}, "values": {"unscreened_plasma_energy_of_free_electrons_eV": 4.22, "least_unscreened_plasma_energy_over_polarisations_eV": 3.97, "polarisation_of_plasmon_and_onset": "along c", "lowest_plasmon_eV": 12.8, "interband_onset_eV": null, "reflectance_percent": {"450 nm": 47, "550 nm": 52, "633 nm": 57, "650 nm": 57}, "permittivity_at_633_nm": {"ε1": -3.4, "ε2": 19}, "interband_ε2": {"0.5 eV": 30, "0.75 eV": 26, "1 eV": 30, "1.25 eV": 24, "1.5 eV": 23, "2 eV": 18, "3 eV": 9.3, "5 eV": 8.2}, "plasmonic_quality_−ε1/ε2_at_633_nm": 0.18, "colour_CIELAB": {"L*": 78, "a*": 2, "b*": 6, "C*": 7}, "sunlight_absorbed_by_an_opaque_piece_percent": 44, "daylight_through_a_10_nm_film_percent": 30, "width_of_hyperbolic_range_eV": 0.0, "absorption_of_a_small_sphere_in_water_um2_per_um3": {"400 to 700 nm": 20, "700 to 1350 nm": 5.7}, "mean_interband_ε2_from_800_to_2500_nm": 26}, "ground_state": {"method": "r²SCAN", "program": "dft", "energy_above_hull_meV_per_atom": 47, "magnetic_order": "none"}, "notes_on_the_results": {"notes": ["The free electrons' plasma energy is 4.22 eV (4.0 across c and 4.7 along c). The plasmon is given for light polarised along c, where the crystal conducts best. That polarisation's ε₁ first rises through zero at 1.00 eV, but with an ε₂ of 21 that is too damped to count as a plasmon. The lowest zero that is sharp, or has little loss, is the plasmon at 12.80 eV.", "Up to 8 eV, the mean ε₂ of the transitions between bands has local peaks of 32 at 1.0 eV and 11 at 5.8 eV. For light polarised along c, the ε₂ of the transitions between bands is already over 1 at 0.3 eV, the lowest energy that is looked at, so no onset is given. A clear window, in which it stays under 1 just above the plasmon, is looked for only where the plasmon lies under 5 eV.", "At 633 nm, depending on the polarisation, it reflects 56% across c and 59% along c, a contrast of 4 points by the unrounded values.", "The absorption of a small sphere of it in water has no strong, clear peak between 0.5 and 5 eV, but rises to 47 μm² per μm³ by 5 eV. The sphere's plasmon needs ε₁ near −3.5 and a small ε₂.", "From 2.72 eV to 3.61 eV, ε₁ is negative for one polarisation and positive for another, and that is the widest of several such stretches. But to count as hyperbolic it has to be larger in size than ε₂ in both, and no such range is 0.05 eV wide. Within that stretch it comes nearest at 3.05 eV, where ε is −2.3 + 9.7i across c and 1.9 + 8.2i along c."]}, "run_times": {"this_property": ["r²SCAN single point with independent-particle optics (4 atoms, 726 k-points, 363-point k-mesh for the optics, 57 bands, k·p interpolation between the k-points): 42 s on 4 vCPUs (Intel Xeon)."]}}